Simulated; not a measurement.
{"formula": "TiSe5", "space_group": "Cmcm", "property": "electric field gradients and quadrupole couplings", "method": {"name": "r²SCAN+rVV10", "program": "dft", "known_error": "These runs use's own PAW data, which differ from the ground state's."}, "notes": ["The gradients are for atoms at rest. Vzz is the tensor's principal value of largest size. A coupling is the size of eQVzz/h, for the isotope's tabulated quadrupole moment Q (Stone, IAEA, INDC(NDS)-0833, 2021). A site's number counts its element's sites in the structure's order."], "caution": "Some of these results are doubtful; see the notes after them.", "structure": {"cell": {"a": 3.565, "b": 13.451, "c": 12.182}, "sites": [["Ti", "4c", 0, 0.1819, 0.25], ["Se", "4c", 0, 0.825, 0.25], ["Se", "8f", 0, 0.2841, 0.0634], ["Se", "8f", 0, 0.4314, 0.6543]], "relaxed_in": "r²SCAN+rVV10", "starting_structure": "a calculated one, made by putting other elements into a structure from the Materials Project or the Crystallography Open Database and relaxing it with the learned potential PET-OMat"}, "values": {"sites": {"Ti": {"Vzz_1e21_V_per_m2": -2.32, "asymmetry": 0.34, "Vzz_axis": "along c", "isotope": "49Ti", "quadrupole_coupling_size_MHz": 13.9, "highest_NQR_line_MHz": 2.93}, "Se1": {"Vzz_1e21_V_per_m2": -14.7, "asymmetry": 0.58}, "Se2": {"Vzz_1e21_V_per_m2": -45.1, "asymmetry": 0.04}, "Se3": {"Vzz_1e21_V_per_m2": 46.1, "asymmetry": 0.13}}}, "ground_state": {"method": "r²SCAN+rVV10", "program": "dft", "energy_above_hull_meV_per_atom": 4, "magnetic_order": "none"}, "notes_on_the_results": {"notes": ["At Se1, Se2 and Se3, a coarser mesh of k-points may change the gradient by up to a quarter, or by 0.04 × 10²¹ V/m² where it is small.", "The remaining notes are on the crystal's structure and ground state.", "The ground state's bands, in r²SCAN+rVV10, touch or overlap only slightly, and that functional can close a real gap."]}, "run_times": {"this_property": ["r²SCAN+rVV10 single point with electric field gradients (12 atoms, 648 k-points): 1.8 min on 4 vCPUs (Intel Xeon).", "r²SCAN+rVV10 single point with electric field gradients on a coarser k-mesh as a check (12 atoms, 324 k-points): 69 s on 4 vCPUs (Intel Xeon).", "Together these used 12 vCPU-minutes."]}}